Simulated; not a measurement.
{"material": "amorphous SiO₂/largely crystalline HfO₂ with an oxide layer of 50% Sr and 50% Zr, at 10.9×10¹⁴ cations/cm²", "family": "thinner and thicker dipole layers between amorphous silica and largely crystalline hafnia", "design": {"dopant": "Zr", "codopant": "Sr", "share": 50, "cations": 12}, "added_cations_1e14_per_cm2": {"Sr": 5.44, "Zr": 5.44}, "method": "Learned potentials made this structure. NEP89 quenched the two films, and PET-MAD relaxed them, and then, with every mass set to 25 u, melted the middle of the stack at 5000 K, held it at 3200 K for 4.5 ps, cooled it to 1400 K in 9 ps and then to 100 K, and relaxed it. r²SCAN at 500 eV (PAW, Γ point, dipole correction) then relaxed it for up to 12 steps, towards 0.12 eV/Å. Atoms tagged 0 stayed where the potentials put them, and those tagged 2 moved as one body. The undoped stacks' and crystalline oxides' values were calculated beforehand in the DFT code, with the same PAW files. A threshold shift is the vacuum step of a blank, which is the same stack with a layer of HfO₂, less this stack's. The blank's layer has as many cations as this one. What HSE06 adds to the blank is taken from a blank with eight. No cell was tested for whether bonds still join the silica to the hafnia.", "check_against_measurements": "At this dose the method failed its check. With La, Al and Y, mean shifts from the blank were 0.37 V off, where predicting no shift gives 0.29, though the three came out in the measured order. From the stack with no layer, which wasn't the check's zero, they were 0.20 V off. The measured values were interpolated or scaled from other doses, and the other elements and quantities are unchecked at this one. Measured with Sr alone, in other stacks: the most negative of five caps of unknown dose (Kirsch et al., Applied Physics Letters, 2008), whose shifts were 0.25 to 0.6 V in size (Sivasubramani et al., VLSI Symposium 2007). No measured shift was compared for Zr.", "limits": "There is no silicon channel, gate metal or fixed charge, and the layer was put at the interface by hand. The potentials have no explicit long-range electrostatics. PET-MAD's energies favour large dipoles more than r²SCAN's do, so it probably exaggerates differences between layers. The slab's free faces can set its gap. The melt's height is fixed by an assumed volume for each oxide, which the added thickness mostly repeats.", "note": "This is one small glass. Its step scatters from glass to glass by 0.6 to 1.2 V, depending on the layer, so only the mean of many is a prediction. A state's shares are as the DFT code divides it among the atoms, and another division would give other shares.", "zero_of_the_shifts": "The blank only adds HfO₂ to HfO₂, which should shift nothing, yet its vacuum step lies 0.41 ± 0.05 V from that of the stack with no layer, for an unknown cause. So the zero of these shifts is unsure by about that much, and those from the blank were mostly more negative than the measured ones.", "threshold_shift_of_all_cells_V": {"mean": -0.906, "standard_error": 0.074, "cells": 127, "mean_from_the_stack_with_no_layer": -0.501}, "r2SCAN": {"vacuum_step_hafnia_less_silica_eV": 0.426, "slab_gap_eV": 3.561, "highest_filled_state_shares": {"O": 0.95, "Si": 0.0, "Hf": 0.04, "Sr": 0.0, "Zr": 0.0}, "lowest_empty_state_shares": {"O": 0.46, "Si": 0.11, "Hf": 0.0, "Sr": 0.02, "Zr": 0.41}, "threshold_shift_V": -2.083, "largest_force_left_eV_per_angstrom": 0.058, "dopants": {"Sr": {"effective_coordination_number": 5.82, "oxygen_bond_angstrom": 2.604, "share_of_its_oxygens_on_Si": 0.67, "share_of_its_oxygens_on_Hf": 0.33}, "Zr": {"effective_coordination_number": 5.14, "oxygen_bond_angstrom": 2.08, "share_of_its_oxygens_on_Si": 0.84, "share_of_its_oxygens_on_Hf": 0.13}}, "Si_O_Si_bridges": 34, "oxygens_on_one_Si": 28, "O_O_bonds": 0}, "structure_from_the_learned_potentials": {"cell_angstrom": [10.5, 10.5, 30.0], "elements": "O O O O O O O O Si O Si O O O Si O Si O O Si O Si O O Si Si Si O O O Si O O O Si O Si O O O Si O O O O O O O O Si Si Si Si O Si O O O O Si O O Si O Si O Si O O O Si Si Hf O O Hf Hf O O O O Hf O O O O O Hf O Hf O O O O Hf O O Hf O Hf O Hf O O O O O O Hf O O O O Hf Hf Hf O Hf O O Hf O O O Hf O Hf O O O Hf Hf O O Hf O Hf O O O Hf O Hf O Sr O O O O O O O O Zr Zr O Sr O O Sr Sr Zr O Zr Zr O O O Zr O Sr O Sr O", "tags": "001010101101101100101000000111100101010101101000101000101111001110101011212122221212212111121121211212122211222212112122112122122122112111121211111111111111111111111111111111", "positions_angstrom": [[5.346, 7.885, 5.342], [6.791, 5.822, 5.742], [9.972, 8.615, 17.996], [0.037, 2.566, 6.558], [0.897, 7.872, 13.226], [3.437, 4.273, 7.976], [2.101, 4.022, 14.725], [1.665, 0.792, 5.589], [3.449, 9.112, 10.95], [8.569, 10.276, 10.175], [1.586, 2.216, 6.352], [7.282, 4.933, 9.767], [4.164, 8.048, 9.84], [2.336, 8.826, 7.088], [7.228, 10.348, 9.255], [1.754, 3.34, 9.892], [7.77, 0.373, 6.19], [4.191, 5.452, 5.718], [6.464, 3.148, 11.619], [1.474, 7.513, 7.564], [7.515, 0.046, 15.257], [8.383, 5.905, 6.012], [7.542, 0.557, 7.786], [5.347, 9.317, 7.538], [9.937, 8.491, 5.802], [5.214, 8.133, 8.653], [2.143, 9.734, 5.727], [9.852, 2.621, 10.727], [8.333, 5.18, 12.128], [5.869, 5.772, 11.815], [0.707, 8.547, 11.788], [5.153, 6.782, 7.737], [8.458, 3.424, 7.877], [5.379, 0.363, 12.878], [2.932, 2.97, 8.791], [3.937, 8.688, 12.426], [5.375, 6.476, 6.14], [4.862, 6.91, 15.667], [8.534, 5.994, 7.637], [1.009, 5.215, 11.312], [9.028, 3.075, 6.379], [9.741, 9.417, 15.438], [9.882, 5.158, 9.519], [8.937, 9.77, 5.891], [7.423, 5.641, 14.542], [9.098, 7.178, 5.265], [3.725, 9.862, 5.286], [1.899, 6.135, 6.785], [10.148, 7.516, 10.953], [8.52, 4.809, 8.747], [8.565, 4.834, 13.721], [2.922, 4.879, 6.546], [5.168, 9.394, 5.909], [10.449, 7.977, 7.256], [9.749, 2.266, 17.349], [0.84, 8.941, 5.022], [6.671, 8.677, 9.363], [2.009, 8.405, 10.87], [9.77, 1.084, 13.883], [0.678, 3.474, 11.148], [6.382, 10.398, 5.476], [2.355, 1.893, 7.738], [0.356, 6.242, 10.182], [4.192, 2.736, 9.729], [8.844, 10.28, 14.388], [8.192, 1.866, 5.682], [4.936, 9.44, 13.496], [2.261, 3.598, 5.754], [1.411, 6.834, 9.074], [8.988, 4.465, 5.527], [3.486, 4.034, 13.803], [6.959, 4.631, 11.352], [4.049, 2.449, 24.552], [7.321, 9.426, 19.184], [2.76, 4.202, 24.922], [5.542, 7.666, 19.71], [1.384, 4.201, 23.452], [0.261, 9.452, 23.156], [8.041, 5.944, 22.962], [8.036, 9.446, 22.961], [1.784, 6.879, 15.879], [4.046, 9.449, 24.553], [9.457, 0.634, 20.796], [5.514, 5.95, 23.155], [5.2, 7.699, 24.973], [9.917, 2.751, 18.893], [2.787, 9.45, 22.97], [5.692, 4.058, 19.597], [1.755, 5.984, 19.249], [0.482, 4.314, 19.642], [4.683, 9.813, 20.082], [8.005, 7.698, 24.914], [7.134, 2.432, 19.338], [4.508, 5.853, 19.381], [1.383, 7.702, 23.454], [8.535, 3.252, 13.935], [2.755, 0.7, 24.924], [2.854, 9.36, 20.783], [1.57, 7.678, 21.312], [4.051, 5.949, 24.55], [9.457, 4.158, 21.03], [6.635, 4.201, 23.447], [4.595, 2.152, 19.634], [10.446, 7.702, 24.977], [5.202, 4.2, 24.975], [2.757, 7.702, 24.926], [9.196, 3.514, 16.433], [1.598, 4.245, 21.356], [9.294, 9.449, 24.545], [2.791, 5.953, 22.969], [0.264, 2.452, 23.156], [5.51, 9.452, 23.157], [4.157, 4.158, 21.12], [9.296, 2.451, 24.546], [5.946, 0.662, 19.325], [8.453, 2.361, 20.824], [5.197, 0.701, 24.977], [2.93, 2.558, 20.727], [8.004, 0.702, 24.91], [10.444, 0.7, 24.974], [0.449, 7.606, 19.483], [6.905, 0.672, 21.289], [8.007, 4.203, 24.923], [6.908, 7.734, 21.337], [6.627, 0.701, 23.445], [8.038, 2.458, 22.962], [8.329, 9.528, 20.934], [0.267, 5.952, 23.161], [10.449, 4.199, 24.976], [2.112, 0.716, 21.214], [1.381, 0.701, 23.452], [9.296, 5.948, 24.548], [6.94, 4.26, 21.272], [3.353, 5.678, 13.282], [6.63, 7.701, 23.444], [4.097, 7.625, 21.105], [3.078, 5.883, 20.869], [6.057, 8.218, 13.598], [4.579, 8.142, 17.99], [2.789, 2.447, 22.97], [8.298, 5.953, 20.819], [5.512, 2.452, 23.157], [5.427, 8.848, 16.422], [2.083, 3.217, 19.075], [6.638, 2.312, 15.996], [0.501, 1.826, 16.359], [8.676, 1.067, 17.439], [4.848, 4.176, 14.68], [0.851, 2.962, 12.666], [3.595, 0.149, 10.67], [4.221, 9.605, 14.949], [5.834, 4.148, 17.602], [5.832, 0.193, 17.356], [8.426, 9.574, 17.16], [9.429, 0.832, 11.693], [9.69, 5.877, 19.121], [3.686, 5.181, 10.794], [9.436, 7.809, 20.826], [8.499, 9.776, 12.874], [1.437, 9.278, 16.527], [7.898, 5.669, 17.149], [5.494, 6.188, 14.042], [10.094, 5.198, 14.224], [4.958, 1.658, 11.327], [1.442, 6.18, 14.194], [6.198, 0.746, 10.05], [7.229, 8.048, 16.684], [0.424, 10.121, 11.711], [0.017, 2.912, 14.626], [6.97, 6.082, 19.345], [3.604, 5.465, 17.16], [3.694, 3.134, 12.491], [7.62, 7.969, 11.616], [1.87, 9.019, 19.074]]}, "structure_after_r2SCAN": {"cell_angstrom": [10.5, 10.5, 30.0], "elements": "O O O O O O O O Si O Si O O O Si O Si O O Si O Si O O Si Si Si O O O Si O O O Si O Si O O O Si O O O O O O O O Si Si Si Si O Si O O O O Si O O Si O Si O Si O O O Si Si Hf O O Hf Hf O O O O Hf O O O O O Hf O Hf O O O O Hf O O Hf O Hf O Hf O O O O O O Hf O O O O Hf Hf Hf O Hf O O Hf O O O Hf O Hf O O O Hf Hf O O Hf O Hf O O O Hf O Hf O Sr O O O O O O O O Zr Zr O Sr O O Sr Sr Zr O Zr Zr O O O Zr O Sr O Sr O", "tags": "001010101101101100101000000111100101010101101000101000101111001110101011212122221212212111121121211212122211222212112122112122122122112111121211111111111111111111111111111111", "positions_angstrom": [[5.346, 7.885, 5.342], [6.791, 5.822, 5.742], [10.592, 8.602, 17.91], [0.037, 2.566, 6.558], [0.89, 7.918, 13.244], [3.437, 4.273, 7.976], [2.143, 4.029, 14.588], [1.665, 0.792, 5.589], [3.499, 9.073, 11.04], [8.492, 10.343, 10.247], [1.586, 2.216, 6.352], [7.277, 4.937, 9.745], [4.194, 8.061, 9.859], [2.336, 8.826, 7.088], [7.204, 10.356, 9.256], [1.727, 3.369, 9.816], [7.77, 0.373, 6.19], [4.191, 5.452, 5.718], [6.524, 3.107, 11.559], [1.474, 7.513, 7.564], [7.842, -0.175, 15.212], [8.383, 5.905, 6.012], [7.542, 0.557, 7.786], [5.347, 9.317, 7.538], [9.937, 8.491, 5.802], [5.214, 8.133, 8.653], [2.143, 9.734, 5.727], [9.825, 2.655, 10.645], [8.421, 5.103, 12.064], [5.942, 5.745, 11.813], [0.734, 8.558, 11.787], [5.153, 6.782, 7.737], [8.458, 3.424, 7.877], [5.588, 0.339, 12.794], [2.932, 2.97, 8.791], [4.096, 8.675, 12.486], [5.375, 6.476, 6.14], [5.135, 7.003, 15.632], [8.534, 5.994, 7.637], [1.017, 5.198, 11.288], [9.028, 3.075, 6.379], [10.218, 9.425, 15.369], [9.89, 5.192, 9.494], [8.937, 9.77, 5.891], [7.557, 5.603, 14.476], [9.098, 7.178, 5.265], [3.725, 9.862, 5.286], [1.899, 6.135, 6.785], [10.189, 7.533, 10.927], [8.52, 4.809, 8.747], [8.693, 4.787, 13.659], [2.922, 4.879, 6.546], [5.168, 9.394, 5.909], [10.449, 7.977, 7.256], [10.238, 2.202, 17.24], [0.84, 8.941, 5.022], [6.69, 8.67, 9.336], [2.117, 8.249, 11.02], [9.916, 1.045, 13.802], [0.67, 3.475, 11.066], [6.382, 10.398, 5.476], [2.355, 1.893, 7.738], [0.384, 6.248, 10.176], [4.172, 2.736, 9.744], [9.186, 10.135, 14.342], [8.192, 1.866, 5.682], [5.157, 9.445, 13.486], [2.261, 3.598, 5.754], [1.436, 6.86, 9.073], [8.988, 4.465, 5.527], [3.568, 4.089, 13.766], [7.011, 4.598, 11.335], [4.784, 2.45, 24.423], [7.951, 9.394, 19.088], [3.495, 4.203, 24.793], [6.231, 7.68, 19.599], [2.118, 4.202, 23.323], [0.996, 9.452, 23.026], [8.776, 5.945, 22.832], [8.77, 9.447, 22.832], [2.022, 6.864, 15.827], [4.78, 9.45, 24.423], [10.139, 0.637, 20.618], [6.249, 5.951, 23.025], [5.934, 7.7, 24.844], [10.548, 2.736, 18.728], [3.522, 9.45, 22.84], [6.35, 4.076, 19.504], [2.424, 5.959, 19.102], [1.147, 4.29, 19.502], [5.356, 9.84, 20.027], [8.74, 7.699, 24.784], [7.791, 2.458, 19.208], [5.168, 5.876, 19.249], [2.117, 7.703, 23.324], [8.681, 3.208, 13.893], [3.489, 0.7, 24.794], [3.529, 9.363, 20.657], [2.272, 7.657, 21.161], [4.786, 5.95, 24.421], [10.154, 4.141, 20.9], [7.369, 4.201, 23.318], [5.26, 2.152, 19.546], [11.181, 7.703, 24.848], [5.936, 4.2, 24.845], [3.492, 7.703, 24.796], [9.578, 3.416, 16.335], [2.292, 4.241, 21.207], [10.029, 9.45, 24.415], [3.526, 5.954, 22.839], [0.998, 2.452, 23.027], [6.245, 9.452, 23.028], [4.84, 4.172, 20.98], [10.031, 2.451, 24.416], [6.595, 0.674, 19.257], [9.122, 2.359, 20.699], [5.932, 0.701, 24.847], [3.596, 2.559, 20.604], [8.739, 0.703, 24.78], [11.179, 0.701, 24.844], [1.136, 7.586, 19.35], [7.618, 0.679, 21.16], [8.742, 4.203, 24.793], [7.626, 7.724, 21.205], [7.362, 0.702, 23.315], [8.772, 2.459, 22.832], [9.034, 9.524, 20.814], [1.001, 5.953, 23.032], [11.183, 4.199, 24.846], [2.792, 0.717, 21.089], [2.115, 0.702, 23.322], [10.03, 5.949, 24.418], [7.641, 4.258, 21.147], [3.433, 5.714, 13.224], [7.365, 7.702, 23.314], [4.792, 7.636, 20.986], [3.758, 5.905, 20.742], [6.281, 8.234, 13.557], [5.267, 8.225, 17.929], [3.524, 2.448, 22.841], [8.99, 5.948, 20.692], [6.246, 2.452, 23.027], [6.002, 8.914, 16.311], [2.747, 3.191, 18.924], [7.138, 2.246, 16.018], [0.928, 1.798, 16.162], [9.186, 0.991, 17.338], [4.873, 4.276, 14.711], [0.923, 2.836, 12.518], [3.557, 0.125, 10.787], [4.555, 9.663, 14.975], [6.392, 4.145, 17.483], [6.351, 0.214, 17.307], [8.995, 9.471, 17.138], [9.583, 0.853, 11.685], [10.356, 5.859, 18.989], [3.732, 5.205, 10.778], [10.138, 7.81, 20.693], [8.889, 9.573, 12.84], [2.017, 9.364, 16.434], [8.446, 5.637, 17.023], [5.637, 6.186, 14.029], [10.206, 5.189, 14.156], [4.984, 1.641, 11.322], [1.544, 6.231, 14.163], [6.069, 0.72, 9.926], [7.764, 7.982, 16.613], [0.574, 10.137, 11.487], [0.233, 2.886, 14.528], [7.636, 6.051, 19.232], [4.098, 5.365, 17.138], [3.812, 3.158, 12.483], [7.716, 7.969, 11.563], [2.534, 9.015, 18.934]]}, "run_times": ["melt and quench of 2 cells with the learned potential PET-MAD, 64 runs (174 atoms): 2,868 to 5,263 s each on 4 vCPUs (AMD EPYC, Intel Xeon).", "r²SCAN relaxation, 127 runs (174 atoms): 126 to 1,047 s each on 16 vCPUs (AMD EPYC, Intel Xeon).", "HSE06 single point, 4 runs (174 atoms): 421 to 773 s each on 16 vCPUs (AMD EPYC)."]}